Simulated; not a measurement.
{"fragment": "Si2Cl6", "formula": "Si2Cl6", "covered_by": "Si*, 18 in the cell, or 11.8 a nm²", "face": "TaSi₂(10-12)", "about": "Part of a network of reactions for the thermal atomic layer deposition of TaSi2 on itself. The slab was cut from the crystal at rev-vdW-DF2's lattice (a = 4.800, c = 6.586 Å), and is 7.6 Å thick, with its lowest 52% of atoms held and Si outermost. In rev-vdW-DF2 it had the lowest surface energy of 24 endings of 6 low-index faces that aren't polar, each in its smallest cell, at chemical potentials midway between those of the film's equilibria with its two neighbouring solids. In rev-vdW-DF2's tests of this slab with Cl, CO and an adatom, a finer k-mesh than the energies' moved an energy of adsorption by up to 0.009 eV (0.6%), a wider cell (where the site was the same) by 0.01 eV (0.7%), and more held layers by 0.06 eV (3.8%), where the percentages are of those energies' mean size.", "method": "Plane-wave PAW DFT in our DFT code. rev-vdW-DF2 made the structures and vibrations, from starts that learned potentials proposed, and r²SCAN+rVV10, optB88-vdW and RPBE are single points on those structures. optB88-vdW is close kin to rev-vdW-DF2, so their agreement shows little. RPBE has no dispersion, so it binds large fragments too weakly, to the slab and to each other. A star marks what is adsorbed. Energies are electronic, with no zero-point energy unless they say so. PET-MAD ran with D3 dispersion. The slab is Ta27Si60, with its lowest 45 atoms held, in a cell of 1.53 nm² by 27.5 Å, with a dipole correction. Its k-mesh is 2×2 shifted for structures and 3×3 shifted for energies, which are extrapolated from a Gaussian smearing of 0.2 eV. Each energy had a search for lower electronic states. rev-vdW-DF2's also tested for a magnet, and the other methods have spin only where it found one. In a bond or a structure the slab's atoms are marked (s) and the layer's (l), and z is from the slab's highest atom under the layer alone. Atoms count as bonded within 1.22 times the sum of their covalent radii plus 0.1 Å, and hollows of different stacking aren't told apart. Wavenumbers are with the slab held still, so by the reduced mass the stretch of a bond to one of its atoms is too low, by up to about half where that atom is much the lighter. The layer is held still too, so the stretch of a heavy atom's bond to one of its light atoms can be several times too low. The layer serves as the surface. Its atoms stay near their places in the lowest arrangement found in which all touch the slab, and none of the slab's moves by over about 1.8 Å. Each energy is taken against that layer alone. Whatever the equation names is added to the whole layer. Whether such a layer would form, or last at a process's temperature, isn't tested here.", "the_layer_alone_in_rev-vdW-DF2": {"copies_by_their_bonds": {"Si to 1 Si and 1 Ta": 5, "Si to 3 Si and 1 Ta": 4, "Si to 2 Si and 2 Ta": 4, "Si to 1 Si": 2, "Si to 4 Si and 2 Ta": 1, "Si to 1 Si and 2 Ta": 1, "no bond to the slab": 1}, "contacts_of_bonding_length_between_copies": {"Si–Si": 20}, "it_rebuilds_the_face": "It moves atoms of the slab by up to about 1.6 Å."}, "known_errors": ["Against 9 binding energies of H, O and small molecules on Ru, Rh and Ir, derived from measurements, the mean absolute error was 0.33 eV (29% of the mean size) in rev-vdW-DF2, 0.49 (43%) in r²SCAN+rVV10, 0.33 (29%) in optB88-vdW and 0.29 (25%) in RPBE. In rev-vdW-DF2, all of them were too strong. RPBE's error is mostly that of NH₃ and two alkanes, which it binds too weakly or not at all. In rev-vdW-DF2, 7 differences between them of over 0.2 eV (0.61 on average) were 25% off, and 100% had the right sign. So rev-vdW-DF2 missed our pass mark (0.2 eV and 25%, with differences under 50% off and 85% right in sign). Trends between faces are barely tested. No measured case had a halogen, a precursor or a large ligand, or was on Mo or a compound.", "That check is of clean faces. Among spectators only two values were checked, water's binding among O on Ru and CO's barrier to burning among O on Rh (with 0.44 of a layer, against the measured 0.5), and the mean absolute error was 0.18 eV (20% of the mean size) in rev-vdW-DF2, 0.33 (37%) in r²SCAN+rVV10, 0.18 (21%) in optB88-vdW and 0.27 (30%) in RPBE. These are too few for a pass.", "A lower arrangement may exist. A fragment that is no step's reactant has seldom had such a start.", "Of 161 random states and tops on covered faces, a search twice as long from another seed found one lower by over 0.1 eV for 29 (18%), by 1.12 eV at most, and only a higher one for 25. It found one for 1 of the 2 that had none.", "In 14 random cases with no spin in the narrower cells, VASP's r²SCAN+rVV10 gave the saddles' heights over their two ends within 0.008 eV of this program's on average (1.0% of their mean size), and 0.04 eV at worst."], "search": "The learned potential PET-MAD relaxed 112 starts, and then 96 changes to the lowest. The starts brought the free molecule down onto the layer, so a lower form may lie behind a barrier. Another learned potential relaxed the lowest again, with more starts. DFT relaxed 4 of the proposed structures.", "reaction": "Si2Cl6(g) → Si2Cl6*", "its_energy_eV": {"covered": {"rev-vdW-DF2": -0.68, "r²SCAN+rVV10": -0.67, "optB88-vdW": -0.87, "RPBE": 0.51, "range": "1.38 eV, 202% of their mean size (0.20 eV without RPBE)", "signs": "differ, but only by RPBE's"}, "clean": {"rev-vdW-DF2": -0.52, "r²SCAN+rVV10": -0.54, "optB88-vdW": -0.67, "RPBE": 0.42}}, "rise_from_the_clean_face_eV": {"rev-vdW-DF2": -0.16, "r²SCAN+rVV10": -0.12, "optB88-vdW": -0.2, "RPBE": 0.09, "range": "0.29 eV, 204% of their mean size (0.08 eV without RPBE)", "signs": "differ, but only by RPBE's"}, "in_rev-vdW-DF2": {"bonded": "no bond to the slab", "bonded_on_the_clean_face": "no bond to the slab", "bonds_to_the_slab_Å": "none, and the nearest contact is 3.61 Å", "own_bonds_Å": {"Cl1–Si2": 2.05, "Si2–Cl3": 2.05, "Si2–Cl4": 2.05, "Si2–Si5": 2.37, "Si5–Cl6": 2.05, "Si5–Cl7": 2.06, "Si5–Cl8": 2.05}, "bader_charge_e": -0.08, "bader_charges_e": {"Cl1": -0.71, "Si2": 2.15, "Cl3": -0.72, "Cl4": -0.75, "Si5": 2.13, "Cl6": -0.71, "Cl7": -0.74, "Cl8": -0.73}, "work_function_eV": {"the_layer_alone": 4.92, "with_it": 4.83}, "wavenumbers_cm-1": "8 17 20 30 32 37 44 72 76 115 118 127 162 167 194 198 225 325 428 554 555 567 576 581", "structure_Å": "Cl1 0.00 0.00 5.76; Si2 0.90 -0.45 3.97; Cl3 0.76 -2.46 3.62; Cl4 -0.08 0.58 2.49; Si5 3.19 0.15 4.10; Cl6 3.75 0.17 6.07; Cl7 4.34 -1.24 3.13; Cl8 3.51 2.01 3.30"}, "run_times": ["a search for a fragment's layers with the learned potential PET-MAD (120 atoms): 3,167 s on 16 vCPUs (AMD EPYC).", "anneals by molecular dynamics, and relaxations with a learned potential, and not DFT (105 atoms): 94 s on one shared H100.", "relaxations with a learned potential, and not DFT, 2 runs (105 to 113 atoms): 2 to 27 s each on one shared H100.", "rev-vdW-DF2 relaxation of a slab in our DFT code, 8 runs (105 to 113 atoms): 73 to 573 s each on 16 vCPUs (AMD EPYC, Intel Xeon).", "rev-vdW-DF2 single point on a slab in our DFT code, with a search for lower electronic states, 4 runs (105 to 113 atoms): 32 to 478 s each on 16 vCPUs (AMD EPYC).", "a search for a fragment's poses with the learned potential PET-MAD (113 atoms): 1,378 s on 16 vCPUs (Intel Xeon).", "r²SCAN+rVV10 single point on a slab in our DFT code, with a search for lower electronic states, 2 runs (105 to 113 atoms): 282 to 628 s each on 16 vCPUs (AMD EPYC, Intel Xeon).", "optB88-vdW single point on a slab in our DFT code, with a search for lower electronic states, 2 runs (105 to 113 atoms): 74 to 115 s each on 16 vCPUs (AMD EPYC, Intel Xeon).", "RPBE single point on a slab in our DFT code, with a search for lower electronic states, 2 runs (105 to 113 atoms): 62 to 79 s each on 16 vCPUs (AMD EPYC).", "rev-vdW-DF2 force constants of an adsorbate by finite differences in our DFT code, 2 runs (113 atoms): 652 to 871 s each on 16 vCPUs (AMD EPYC, Intel Xeon)."]}